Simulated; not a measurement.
{"formula": "B", "space_group": "Pnnm", "property": "core-level shift in X-ray photoemission", "of": {"line": "B 1s", "reference": "ZrB₂, in space group 191"}, "method": {"name": "r²SCAN without spin–orbit coupling, with a core electron taken out of one atom in a supercell of 112 atoms, and the valence electrons relaxed (ΔSCF). Our own script subtracts the reference crystal's result", "program": "VASP 6.6.1, with our DFT code and pydefect 0.10.1 for a charged supercell's images", "known_error": "In our tests on 31 lines of mostly covalent crystals with a gap and no oxygen or halogen, it missed the measured shifts by 0.3 eV on average, usually too high, and by about 0.9 in diamond, AlN and ZnS, while in ionic oxides most shifts were about 1 eV too high."}, "notes": ["The hole leaves the supercell charged. The screening part includes a correction of +0.21 eV for its periodic images, with the electrons' permittivity of 8.8 to 14.7 that our DFT code gives in r²SCAN.", "Counted from the valence band's top, as the known error's measurements of such crystals are too, a shift tells as much of that top as of the atom's charge. Counted from the Fermi level, as most spectra are, the line would lie higher by up to that top's real distance from the conduction band. The top is r²SCAN's, whose error differs between kinds of state, so a small shift between two crystals with unlike tops may be the functional's.", "The sites of B are numbered as the structure lists them, and a value without a site is the mean over its atoms.", "A positive shift is a higher binding energy than the reference's. The initial-state part is from the level's depth in the ground state, and the screening part is positive where the hole is screened less well than in the reference. Satellites, vibrations and surfaces are left out.", "The level's depth is from the crystal's own cell, and the screening part from two runs of the supercell with the same settings, with the hole and without. There the hole's atom is a species of its own, and the others may have softer PAW files.", "The reference was calculated at its measured structure.", "The remaining notes are on the crystal's structure and ground state.", "A real form can lie above another if it is made at high pressure or temperature. DFT can also misrank two forms, as r²SCAN puts rutile above anatase, and hcp Co above bcc.", "The gap in r²SCAN is typically 20 to 30% too narrow, by our tests."], "caution": "The crystal's structure or ground state is in some doubt; see the notes after the results.", "values": {"binding_energy_from_the_valence_band_top_eV": 187.43, "binding_energy_shift_eV": -0.47, "initial_state_part_eV": -0.97, "screening_part_eV": 0.5, "binding_energy_from_the_valence_band_top_by_site_eV": {"B1": 186.64, "B2": 187.4, "B3": 186.58, "B4": 187.95, "B5": 187.74}, "binding_energy_shift_by_site_eV": {"B1": -1.26, "B2": -0.5, "B3": -1.32, "B4": 0.05, "B5": -0.16}, "initial_state_part_by_site_eV": {"B1": -1.82, "B2": -0.98, "B3": -1.93, "B4": -0.36, "B5": -0.66}, "screening_part_by_site_eV": {"B1": 0.56, "B2": 0.48, "B3": 0.62, "B4": 0.41, "B5": 0.5}, "counted_from": "the valence band's top", "reference_counted_from": "the Fermi level"}, "structure": {"cell": {"a": 5.032, "b": 5.6, "c": 6.935}, "sites": [["B", "4g", 0.1479, 0.2292, 0], ["B", "4g", 0.3302, 0.9807, 0], ["B", "4g", 0.3357, 0.4924, 0], ["B", "8h", 0.1531, 0.4072, 0.2081], ["B", "8h", 0.1606, 0.7192, 0.1253]], "relaxed_in": "r²SCAN", "starting_structure": "a calculated one from the Materials Project"}, "ground_state": {"method": "r²SCAN", "program": "our DFT code", "energy_above_hull_meV_per_atom": 29, "magnetic_order": "none"}, "notes_on_the_results": {"notes": ["The remaining notes are on the crystal's structure and ground state.", "Another structure of this formula, a measured one (COD 9017847) in space group R-3m, lies 29 meV per atom below the crystal."]}, "run_times": {"this_property": ["Our DFT code, r²SCAN DFPT permittivity and Born charges with their ground state (28 atoms, 96 k-points, further k-points of its own for the field's response): 34 s on 16 vCPUs (AMD EPYC).", "pydefect, image-charge correction: 2 s on 4 vCPUs (AMD EPYC).", "Its runs, timed or not, include those on its reference."]}}